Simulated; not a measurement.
{"formula": "BiCuW2O8", "space_group": "P-1", "property": "point defect", "of": {"defect": "Sn on Bi's site"}, "method": {"name": "HSE06 supercell at one k-point, with the atoms held where r²SCAN left them after a search in PBEsol, and corrected for its size", "program": "VASP 6.6.1, with our DFT code for the band gap and the permittivities, and pydefect 0.10.1 for the correction"}, "notes": ["Charges from +3 to −1 were calculated, in a supercell of 60 atoms whose images lie 9.5 Å apart. There, at one mean-value k-point, away from Γ, VASP relaxed 15 defect structures with PBEsol, and then, with r²SCAN, the best at each charge that the defect held. A relaxation stops, often at its first step in the second functional, once it is predicted to gain under 4 meV more in the first or 8 meV in the second, and that gain is counted. One that runs out of steps may have up to 50 meV left. The size correction (after Kumagai and Oba) uses a static permittivity of 20 to 78 by axis.", "Only the nearest neighbours are listed, so longer bonds may be left out.", "The remaining notes are on the crystal's structure and ground state.", "A measured crystal that otherwise matches it is reported with a distortion to a lower symmetry, which the calculated one lacks.", "r²SCAN binds monovalent Cu in oxides too weakly against divalent Cu and the metal, by about 0.1 eV for each Cu atom in our test against measurement. So it makes Cu₂O unstable against CuO and Cu, though the real one is stable.", "r²SCAN puts Cu's and Ag's filled d levels too high, so such a compound's gap is typically 0.8 to 1.5 eV too narrow, and can close.", "With spin–orbit coupling a gap in r²SCAN is usually too narrow, so it needn't be nearer the real one than the gap without."], "caution": "Some of these results are doubtful; see the notes after them.", "values": {"host_band_gap_eV": 2.35, "stable_charges": [1, -1], "transition_levels": [{"charges": "+1/-1", "above_valence_band_eV": 0.91, "below_conduction_band_eV": 1.44}]}, "structure": {"cell": {"a": 5.01, "b": 6.052, "c": 6.161, "alpha": 109.45, "beta": 92.08, "gamma": 112.49}, "sites": [["Bi", "1a", 0, 0, 0], ["Cu", "1f", 0.5, 0, 0.5], ["W", "2i", 0.2443, 0.4767, 0.6667], ["O", "2i", 0.003, 0.254, 0.7759], ["O", "2i", 0.032, 0.6899, 0.6623], ["O", "2i", 0.4608, 0.2968, 0.5227], ["O", "2i", 0.4965, 0.7255, 0.9244]], "relaxed_in": "r²SCAN", "starting_structure": "a measured one from the Crystallography Open Database"}, "ground_state": {"method": "r²SCAN", "program": "our DFT code", "energy_above_hull_meV_per_atom": 28, "magnetic_order": "none"}, "notes_on_the_results": {"notes": ["VASP then ran HSE06 on four of the defect's structures and on the perfect cell, with the atoms held. Those are the states that were stable in r²SCAN or might become so, and the hybrid hasn't tested any other charge. The valence-band top is the perfect cell's highest level, moved by r²SCAN's step from its k-point to the true top, and the gap of 2.3 eV is HSE06's by our DFT code. These values leave out spin–orbit coupling, which narrows the ground state's gap by 0.41 eV.", "As the Fermi level rises through the gap, the defect's charge goes from +1 to −1. (+1/−1) lies 0.91 eV above the valence-band top and 1.44 eV below the conduction-band bottom. It takes more than one electron at once (negative U), and there the charge 0 lies 0.28 eV higher.", "Counting from the valence-band top, the study from r²SCAN's energies, in the same gap, has (+1/−1) at 1.01 eV.", "At a charge of −1, it has 6 O at 2.38 to 2.42 Å, where Bi had 6 O at 2.35 to 2.38 Å. At a charge of +1, it has 6 O at 2.07 to 2.18 Å, where Bi had 6 O at 2.35 to 2.38 Å.", "At a charge of 0, HSE06 leaves a force of 1.2 eV/Å, net of any in the perfect cell, on an atom of a localised state that misses being stable by 0.28 eV, so that state might gain up to some tenths of an eV by relaxing.", "The remaining notes are on the crystal's structure and ground state.", "The crystal's relaxation began in space group P1 with 12 atoms in the primitive cell, and ended within 0.03 Å of the higher symmetry of space group P-1."], "on_the_method": {"known_error": "Twenty donors' levels were 0.13 eV from measured ones on average, but the eight deeper than 0.1 eV were 0.3 off and the worst 1.2."}}, "run_times": {"this_property": ["Our DFT code, r²SCAN single point (12 atoms, 64 k-points): 11 s on 4 vCPUs (AMD EPYC).", "Our DFT code, r²SCAN single point (12 atoms, 240 k-points): 10 s on 16 vCPUs (AMD EPYC).", "Our DFT code, HSE06 single point with band energies (12 atoms, 120 k-points, bands at 5 k-points): 4.8 min on 16 vCPUs (AMD EPYC).", "Our DFT code, r²SCAN single point with band energies (12 atoms, 120 k-points, bands at 4 k-points): 25 s on 4 vCPUs (AMD EPYC).", "Our DFT code, r²SCAN DFPT Γ-point phonons, permittivity and Born charges with their ground state (12 atoms, 150 k-points, further k-points of its own for the field's response): 81 s on 16 vCPUs (AMD EPYC).", "pydefect, finite-size charge corrections, 20 runs: 2 to 5 s each on 4 vCPUs, summing to 55 s.", "Its runs, timed or not, include those on the perfect crystal, and the semilocal search for the defect's structures."]}}